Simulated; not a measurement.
{"formula": "YSc3Fe8", "space_group": "R3m", "property": "plasma frequency and Fermi velocity", "method": {"name": "r²SCAN", "program": "The DFT code and BoltzTraP2 26.3.1", "known_error": "In our tests on 28 metals, its plasma frequencies missed the measured ones by 13% in the median and were mostly too high, most of all in the magnets Fe and FeSn, at 1.7 and 2.6 times the measured."}, "notes": ["BoltzTraP2 interpolated the bands from 132 irreducible k-points. The sums over the Fermi surface are at 300 K, without spin–orbit coupling. The plasma frequency is Drude's, unscreened. All electrons are taken to have one mean free path λ, which isn't calculated. Correlations that make electrons heavier are left out.", "These are the figures of the magnetic order that is given, and can change much with that order.", "The remaining notes are on the crystal's structure and ground state.", "r²SCAN puts the magnetic metals Cr, Fe and Co too low in energy beside many of their compounds, so one that has been made can seem unstable, most of all where that element is among its competing phases.", "r²SCAN can give a metal moments that are too large, or that the real one lacks, and can choose the wrong order."], "values": {"plasma_frequency_eV": 3.17, "rms_fermi_velocity_1e5_m_per_s": 2.52, "resistivity_times_mean_free_path_1e-16_ohm_m2": 16.0, "lowest_plasma_frequency_eV": 3.04, "highest_plasma_frequency_eV": 3.24, "resistivity_times_mean_free_path_along_best_axis_1e-16_ohm_m2": 15.9, "resistivity_times_mean_free_path_along_worst_axis_1e-16_ohm_m2": 16.0, "spin_polarisation_of_current_percent": 51}, "structure": {"cell": {"a": 5.037, "c": 24.726}, "sites": [["Y", "3a", 0, 0, 0], ["Sc", "3a", 0, 0, 0.1264], ["Sc", "3a", 0, 0, 0.4997], ["Sc", "3a", 0, 0, 0.6228], ["Fe", "3a", 0, 0, 0.312], ["Fe", "3a", 0, 0, 0.8126], ["Fe", "9b", 0.1659, 0.8341, 0.3975], ["Fe", "9b", 0.1674, 0.8326, 0.8941]], "relaxed_in": "r²SCAN", "starting_structure": "a calculated one from the Alexandria database"}, "ground_state": {"method": "r²SCAN", "program": "dft", "energy_above_hull_meV_per_atom": 24, "magnetic_order": "ferrimagnetic"}, "notes_on_the_results": {"notes": ["The plasma frequency is 3.24 eV in the ab plane and 3.04 along c, with a root mean square of 3.17.", "The resistivity times λ is 16.0 × 10⁻¹⁶ Ω m² in the ab plane and 15.9 along c, with a harmonic mean of 16.0.", "The mean plasma frequency is 2.75 eV for the majority spin and 1.58 eV for the minority spin, which add in squares. In these sums the two spins have 0.20 and 0.72 states per eV and atom, with root-mean-square velocities of 4.70 and 1.42 × 10⁵ m/s. With one relaxation time, the current's spin polarisation is 51%, in favour of the majority spin."]}, "run_times": {"this_property": ["r²SCAN single point with band energies, 3 runs (12 atoms, 500 k-points, spin-polarised): from 23 s (bands at 58 k-points) to 46 s (bands at 320 k-points) on 16 vCPUs (AMD EPYC), summing to 98 s.", "BoltzTraP2, band interpolation and Boltzmann transport, 2 runs (12 atoms, 21 bands): 10 s (58 irreducible k-points) and 11 s (132 irreducible k-points) on 4 vCPUs (Intel Xeon).", "Together these used 28 vCPU-minutes."]}}